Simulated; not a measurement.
{"formula": "V2O3", "space_group": "P1", "property": "band gap and magnetic moments under pressure", "method": {"name": "r²SCAN+U (U = 1 eV on V), from cells of slightly less and more volume with the shape and atoms relaxed, at 0 K", "program": "dft", "known_error": "In our tests of r²SCAN on nine mostly stiff crystals without moments, the gap's dE/d ln V was on average 1.0 eV from the measured one and its dE/dP 7 meV per GPa, though a soft crystal's error per GPa can be many times that, and those tests say nothing of a magnet's slopes."}, "notes": ["The remaining notes are on the crystal's structure and ground state.", "In our tests on oxides, the gap in r²SCAN with a U missed measured ones by 0.5 eV on average, and was about as often too wide as too narrow.", "r²SCAN+U can choose the wrong magnetic order, or give one to a crystal that really has none.", "With a U, an order of the d orbitals can distort a crystal far more than it really does."], "caution": "Some of these results are doubtful; see the notes after them.", "values": {"gap_slope_with_pressure_meV_per_GPa": null, "gap_slope_with_log_volume_eV": null, "least_direct_gap_slope_with_log_volume_eV": null, "log_moment_slope_with_log_volume": 0.26, "hydrostatic_bulk_modulus_GPa": 151}, "measured": ["Measured on V2O3 (α-Al2O3 type (trigonal), R-3c): bulk modulus 165.79 GPa (single crystal, 273 K, isothermal, Hill average, ultrasonic pulse).", "Measured on V2O3 (α-Al2O3 type (trigonal), R-3c): bulk modulus 168.3 GPa (single crystal, 273 K, adiabatic, Hill average, ultrasonic pulse).", "Measured on V2O3 (karelianite, corundum type, R-3c): bulk modulus 175 GPa (300 K)."], "structure": {"cell": {"a": 2.984, "b": 5.089, "c": 7.014, "alpha": 94.64, "beta": 102.21, "gamma": 90.37}, "sites": [["V", "1a", 0, 0, 0], ["V", "1a", 0.153, 0.4278, 0.324], ["V", "1a", 0.4472, 0.4882, 0.914], ["V", "1a", 0.7965, 0.9592, 0.5875], ["O", "1a", 0.0299, 0.6508, 0.0884], ["O", "1a", 0.2155, 0.1115, 0.4521], ["O", "1a", 0.4048, 0.8348, 0.8028], ["O", "1a", 0.5562, 0.2244, 0.1262], ["O", "1a", 0.7125, 0.6168, 0.4533], ["O", "1a", 0.8945, 0.2654, 0.8008]], "relaxed_in": "r²SCAN+U (U = 1 eV on V)", "starting_structure": "a calculated one from the Open Quantum Materials Database"}, "ground_state": {"method": "r²SCAN+U", "program": "dft", "energy_above_hull_meV_per_atom": 60, "band_gap_eV": 1.04, "magnetic_order": "antiferromagnetic", "kind_of_order_is_decided_in_this_method": false}, "notes_on_the_results": {"notes": ["With 2% less and more volume (steps of 0.02 in ln V), and the shape and atoms relaxed, in the same magnetic order, the pressure changes by +2.98 and −3.04 GPa, which is a bulk modulus of 151 GPa. Each 1% of volume changes a by 0.27%, b by 0.04% and c by 0.68%, and the angles too.", "The r²SCAN+U gap changes by +8 meV when squeezed and by +23 meV when stretched. Those make no single slope. The squeezed side alone gives a dE/d ln V of −0.38 eV and the stretched side 1.15, and neither counts as a result.", "The least direct gap changes by 0 meV when squeezed and by +21 meV when stretched. Those make no single slope. The squeezed side alone gives a dE/d ln V of 0.01 eV and the stretched side 1.04, and neither counts as a result.", "The integral of the spin density's size, which is 0.78 μB per atom, changes by −0.52% when squeezed and by +0.53% when stretched, so d ln m/d ln V is 0.26.", "The remaining notes are on the crystal's structure and ground state.", "The crystal's structure is within 0.1 Å of space group Cm.", "The crystal's relaxation began in space group Cm with 10 atoms in the primitive cell, and didn't keep that symmetry.", "The crystal lies 60 meV per atom above another structure of this formula, a measured one (COD 1532125) in space group C2/c.", "The magnetic order is undecided, since the lowest states are too close to rank with confidence.", "In rougher runs, whose k-points may differ, another magnetic order lies level with the one that is given, and has a gap in r²SCAN+U that is about 0.4 eV narrower.", "Against the structure on which the magnetic orders were first compared, the lowest one's relaxation strains the crystal by up to 1.6% and shifts atoms by up to 0.06 Å."]}, "run_times": {"this_property": ["r²SCAN+U relaxation in a fixed cell, 11 runs (20 atoms, 200 k-points, spin-polarised): from 72 s (5 steps) to 4.8 min (4 steps) on 16 vCPUs, summing to 22 min.", "r²SCAN+U single point with band energies, 3 runs (20 atoms, 200 k-points, spin-polarised): from 45 s (bands at 95 k-points) to 76 s (bands at 78 k-points) on 16 vCPUs, summing to 2.9 min.", "Together these used 6.8 vCPU-hours."]}}